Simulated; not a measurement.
{"formula": "WO(P2O7)", "space_group": "C2/m", "property": "point defect", "of": {"defect": "C on O's site", "site": ["O", "8j", 0.112, 0.2648, 0.1089]}, "method": {"name": "r²SCAN+rVV10 supercell at one k-point, searched from several starting structures in PBEsol, relaxed in VASP, given its energies by single points in our DFT code, corrected for its size, and set against HSE06's band edges", "program": "VASP 6.6.1 for the supercells' structures, with our DFT code for their energies, our DFT code for the band edges and the permittivity, and pydefect 0.10.1 for the correction", "known_error": "Twenty-four acceptors' levels were 0.26 eV from measured ones on average, and mostly too deep; formation energies were 0.5 eV off for Schottky and Frenkel pairs, nearly all in halides, and a like calculation of neutral oxygen vacancies was 0.8 eV off. All those tests but the oxygen vacancies' had VASP's energies for the supercells, and not our DFT code's. The cells weren't relaxed again in our DFT code, which would usually change the energies only slightly. A capture's relaxation and emission peak are more sensitive to that."}, "notes": ["The remaining notes are on the crystal's structure and ground state.", "The gap in r²SCAN+rVV10 is typically 20 to 30% too narrow, by our tests."], "caution": "Some of these results are doubtful; see the notes after them.", "values": {"host_band_gap_eV": 3.59, "stable_charges": [4, 2, 1, 0, -1], "further_charges_may_be_stable": true, "transition_levels": [{"charges": "+4/+2", "above_valence_band_eV": null, "below_conduction_band_eV": null}, {"charges": "+2/+1", "above_valence_band_eV": 2.3, "below_conduction_band_eV": 1.3}, {"charges": "+1/0", "above_valence_band_eV": 2.4, "below_conduction_band_eV": 1.2}, {"charges": "0/-1", "above_valence_band_eV": 2.82, "below_conduction_band_eV": 0.77}], "formation_energy_with_fermi_level_at_valence_band_top_eV": {"+4": null, "+2": -0.27, "+1": 2.03, "0": 4.42, "-1": 7.24, "-2": 11.39}, "formation_energy_with_fermi_level_in_mid_gap_eV": null, "growth_for_these_energies": {"favours_the_defect": "most", "chemical_potentials_from_elements_at_0_K_eV": {"C": 0.0, "O": -2.86}, "in_equilibrium_with": ["elemental C", "solid P₂O₅ from the Materials Project", "solid WPO₅ from the Materials Project"]}, "unpaired_electrons": {"+4": 0, "+2": 0, "+1": 1, "0": 0, "-1": 1}, "capture_of_a_carrier": {"charge_before": 1, "captures": "hole", "zero_phonon_line_eV": 2.3, "relaxation_energy_eV": 1.8, "mean_phonon_energy_meV": 61, "huang_rhys_factor": null, "classical_barrier_to_nonradiative_capture_eV": 0.03, "emission_peak_if_radiative_eV": null, "emission_width_at_300_K_eV": null}}, "structure": {"cell": {"a": 15.392, "b": 5.148, "c": 6.901, "beta": 102.55}, "sites": [["W", "4i", 0.0996, 0, 0.2943], ["P", "4i", 0.3365, 0, 0.9531], ["P", "4i", 0.3406, 0, 0.3866], ["O", "4i", 0.0126, 0, 0.7554], ["O", "4i", 0.2424, 0, 0.3611], ["O", "4i", 0.24, 0, 0.8814], ["O", "4i", 0.3733, 0, 0.1872], ["O", "8j", 0.112, 0.2648, 0.1089], ["O", "8j", 0.1142, 0.2621, 0.5012]], "relaxed_in": "r²SCAN+rVV10", "starting_structure": "a calculated one from the Materials Project"}, "ground_state": {"method": "r²SCAN+rVV10", "program": "our DFT code", "energy_above_hull_meV_per_atom": 0, "magnetic_order": "none"}, "notes_on_the_results": {"notes": ["Charges from +4 to −2 were calculated, in a supercell of 88 atoms whose images lie 9.5 Å apart. There, at one mean-value k-point, away from Γ, VASP relaxed 24 defect structures with PBEsol, and then, with r²SCAN+rVV10, the best at each charge that the defect held. A relaxation stops, often at its first step in the second functional, once it is predicted to gain under 4 meV more in the first or 8 meV in the second, and that gain is counted. One that runs out of steps may have up to 50 meV left. The size correction (after Kumagai and Oba) uses a static permittivity of 4.6 to 14.0 by axis. Of three sites it is on the one that is lowest at a charge of −2, by 0.17 and 1.32 eV in PBEsol. Its other charges were started only there, and on another site its levels may differ. Of the six sites that O has, only three were calculated.", "Aligned by the mean electrostatic potential, HSE06's valence-band top lies 0.76 eV below r²SCAN+rVV10's, and its conduction-band bottom 0.41 eV above r²SCAN+rVV10's, whose gap is 2.42 eV with the supercell's settings. These values leave out spin–orbit coupling, which hardly changes the ground state's gap. Unless it is said below, a deep level stays put while those edges move, so its depth changes by that edge's shift.", "The formation energies and levels are from single points in our DFT code with r²SCAN+rVV10, at the same k-point, on the structures that VASP relaxed: the perfect cell's and the defect's at charges of +4, +3, +2, +1, 0, −1 and −2. The elements' energies are our DFT code's too, as the chemical potentials are. The structures, the spins, the orbitals that decide which states count and the relaxation that follows a capture are VASP's. So are r²SCAN's own gap and band edges above, and the energy by which the perfect crystal traps a carrier, which therefore compares only roughly with the energies here.", "The level (+4/+2) is where those two charges cross, but the charge +3 may be stable between them, since its electron might trap itself in so polar a crystal, and no distortion that would trap it was calculated. The charge of +2 may not be stable at all, since the state at a charge of +3 may lie lower.", "At a charge of −1, with one unpaired electron and 71% of the atoms' spin on one C and one O, it has 1 P at 1.69 Å and 1 W at 1.86 Å, where O had 1 P at 1.56 Å and 1 W at 1.91 Å. At a charge of 0, it has 1 O at 1.45 Å, 1 P at 1.76 Å and 1 W at 1.90 Å, where O had 1 P at 1.56 Å and 1 W at 1.91 Å, and lies 0.9 Å off the site. At a charge of +1, with one unpaired electron and 49% of the atoms' spin on one C, it has 1 O at 1.39 Å and 1 W at 2.04 Å, where O had 1 P at 1.56 Å and 1 W at 1.91 Å (of which 1 P is now 1.81 Å away), and lies 1.0 Å off the site. At a charge of +2, it has 2 O at 1.44 to 1.47 Å, where O had 1 P at 1.56 Å and 1 W at 1.91 Å (of which 1 W is now 2.22 Å away and 1 P is now 1.87 Å away), and lies 1.4 Å off the site, and 4 O atoms have moved 0.6 to 0.8 Å off their sites. At a charge of +4, it has 3 O at 1.42 to 1.45 Å, where O had 1 P at 1.56 Å and 1 W at 1.91 Å (of which 1 W is now 2.30 Å away and 1 P is now 2.66 Å away), and lies 1.7 Å off the site, and 3 O atoms have moved 0.8 to 0.9 Å off their sites.", "At a charge of +1 the defect can capture a hole from the valence-band top, which frees 2.30 eV. The atoms then move, by 7.7 amu^½ Å in mass-weighted distance, and give 1.80 eV to phonons, so the emission peaks at 0.50 eV. Of that relaxation, 0.33 eV is the correction for the cell's size, mostly for the ions' polarisation beyond it. The motion and its forces are only those within the cell. By the forces that set off that motion, the phonons' mean energy is 61 meV, and so the Huang–Rhys factor is 29. That makes the band 0.78 eV wide at half its height in the cold, and 0.86 eV at 300 K. The two states' parabolas cross 0.03 eV up, which is the classical barrier to capture without light. Any error in HSE06's gap passes into these energies. Stiff modes rule the phonons' mean energy, and far softer ones the atoms' motion, so that Huang–Rhys factor can't be trusted. By these energies so much of what the capture frees goes to phonons that it would hardly give light, so its peak and width are only for information. The hole is taken from its band's edge, though by this method it first traps itself in this crystal, by 1.05 eV, which would lower the zero-phonon line by as much. In our tests in GaN, this method's emission peaks were 0.15 to 0.9 eV too low.", "O₂ is taken as no richer than at 1000 K and 1 bar, and all else is at 0 K. With the Fermi level near enough to the valence-band top its energy is below zero, so it would form until it had pushed the Fermi level back.", "The size correction reaches 3.0 eV, so the energy at a charge of +4 is less sure. The charge +1 is stable by only 0.05 eV, which is within this method's error, so it may not be stable at all. No charge more positive than +4 was calculated, though it may reach one, so a level may be missing, and the formation energy too high. Only the nearest neighbours are listed, so longer bonds may be left out. In such a compound of W, HSE06's gap may be too wide as well as too narrow, and the levels' depths err with it. The edges' error also passes into the formation energies of charged states, and of those with a shallow or localised carrier.", "At one or more charges, the potentials at the distant atoms, on which the correction for the supercell's size is aligned, disagree among themselves. So that correction is unusually uncertain there, and the values that it's likeliest to spoil aren't given."]}, "run_times": {"this_property": ["Our DFT code, r²SCAN single point (22 atoms, 48 k-points): 15 s on 4 vCPUs (AMD EPYC).", "Our DFT code, r²SCAN single point (22 atoms, 144 k-points): 9 s on 16 vCPUs (AMD EPYC).", "Our DFT code, r²SCAN single point with band energies, 2 runs (22 atoms, 48 k-points): 7 s (bands at 38 k-points) and 10 s (bands at 78 k-points) on 16 vCPUs (AMD EPYC).", "Our DFT code, HSE06 single point with band energies (22 atoms, 48 k-points, bands at 2 k-points): 2.2 min on 16 vCPUs (AMD EPYC).", "Our DFT code, r²SCAN single point with band energies (22 atoms, 100 k-points, bands at 4 k-points): 8 s on 16 vCPUs (AMD EPYC).", "Our DFT code, r²SCAN DFPT Γ-point phonons, permittivity and Born charges with their ground state (22 atoms, 72 k-points, further k-points of its own for the field's response): 71 s on 16 vCPUs (AMD EPYC).", "pydefect, finite-size charge corrections, 29 runs: 2 to 4 s each on 4 vCPUs, summing to 80 s.", "Our DFT code, r²SCAN+rVV10 single point, 8 runs (88 atoms, 1 k-point): from 43 s to 2.0 min (spin-polarised, charged cell) on 4 vCPUs (Intel Xeon), summing to 10 min.", "Our DFT code, r²SCAN+rVV10 single point with band energies (22 atoms, 100 k-points, bands at 4 k-points): 24 s on 4 vCPUs (Intel Xeon).", "Its runs, timed or not, include those on the perfect crystal, and any on an element, but not those behind its hull of competing phases."]}}